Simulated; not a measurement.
{"formula": "Ba7Mg", "space_group": "Fm-3m", "property": "electric field gradients and quadrupole couplings", "method": {"name": "r²SCAN", "program": "dft", "known_error": "In our tests on 74 crystals, none a known magnet or with a U, 83 quadrupole couplings lay typically 10% from the measured ones, but small ones can be far off, and in four salts with nearly degenerate d orbitals Fe's Mössbauer splittings were mostly 1.6 to 3 times too large."}, "notes": ["The gradients are for atoms at rest. Vzz is the tensor's principal value of largest size. A coupling is the size of eQVzz/h, for the isotope's tabulated quadrupole moment Q (Stone, IAEA, INDC(NDS)-0833, 2021). A site's number counts its element's sites in the structure's order."], "caution": "Some of these results are doubtful; see the notes after them.", "values": {"sites": {"Ba1": {"Vzz_1e21_V_per_m2": 3.14, "asymmetry": 0.0, "Vzz_axis": "along ⟨111⟩", "isotope": "137Ba", "quadrupole_coupling_size_MHz": 17.9, "highest_NQR_line_MHz": 8.96}, "Ba2": {"Vzz_1e21_V_per_m2": -2.78, "asymmetry": 0.09, "isotope": "137Ba", "quadrupole_coupling_size_MHz": 15.9, "highest_NQR_line_MHz": 7.94}, "Mg": {"Vzz_1e21_V_per_m2": 0.38, "asymmetry": 0.0, "isotope": "25Mg", "quadrupole_coupling_size_MHz": 1.83, "highest_NQR_line_MHz": 0.548}}}, "structure": {"cell": {"a": 12.397}, "sites": [["Ba", "4a", 0, 0, 0], ["Ba", "24d", 0, 0.25, 0.25], ["Mg", "4b", 0.5, 0.5, 0.5]], "relaxed_in": "r²SCAN", "starting_structure": "a calculated one from the Alexandria database"}, "ground_state": {"method": "r²SCAN", "program": "dft", "energy_above_hull_meV_per_atom": 75, "magnetic_order": "antiferromagnetic"}, "notes_on_the_results": {"notes": ["The run for the nuclei lost most of the crystal's weak moments, so its values aren't those of the magnetic state.", "The structure's symmetry would allow no gradient at Ba1, but the magnetic order, or a distortion too slight to be shown, breaks that symmetry.", "At Mg, a coarser mesh of k-points may change the gradient by up to a quarter, or by 0.04 × 10²¹ V/m² where it is small.", "The remaining notes are on the crystal's structure and ground state.", "DFT often gives a metal weak moments that the real one lacks, so this one's may not be real.", "In its magnetic order, a distortion shifts atoms by up to 0.05 Å, which is averaged out in the structure that is given."]}, "run_times": {"this_property": ["r²SCAN single point with electric field gradients, 2 runs (16 atoms, spin-polarised): 11 min (108 k-points) and 17 min (242 k-points) on 16 vCPUs (AMD EPYC)."]}}